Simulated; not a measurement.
{"formula": "Zr6BAs2", "space_group": "P-62m", "property": "optical response and colour of a metal", "method": {"name": "r²SCAN", "program": "dft", "known_error": "In our tests on 21 metals, its reflectance near 633 nm missed the measured one by 4 percentage points in the median, but by 19 to 28 in copper, TiN and AuAl₂, and in an earlier test by 38 in VN."}, "notes": ["The spectrum is that of independent particles, without local fields or spin–orbit coupling. The free electrons' damping isn't calculated, but taken as 0.1 eV. The transitions between bands are smeared by 0.1 eV, and their lifetimes, which would smooth peaks and dips, are left out.", "A reflectance is a flat surface's at normal incidence, and the colour is that of its mirror reflection in daylight. They and ε are means over polarisations. The film is free-standing and has that mean ε, and the sunlight is AM1.5G. The sphere is far smaller than the wavelength, and a value for a range is a mean over photon energy. The dip is the lowest clear local minimum from 390 to 750 nm, and its place is only rough.", "The lowest plasmon is taken as the first energy at which ε₁ rises through zero with an ε₂ under 2, or under 5 if that zero is sharp. The strongest peak of energy loss can lie far higher. Over 8 eV ε₁ often grazes zero, so the plasmon can be many eV wide, and another zero could have counted. Its energy hasn't been tested against measurement."], "structure": {"cell": {"a": 7.291, "c": 3.671}, "sites": [["Zr", "3f", 0.4053, 0, 0], ["Zr", "3g", 0.7611, 0, 0.5], ["B", "1a", 0, 0, 0], ["As", "2d", "1/3", "2/3", 0.5]], "relaxed_in": "r²SCAN", "starting_structure": "a guess, made by putting other elements into a known structure and scaling its cell"}, "values": {"unscreened_plasma_energy_of_free_electrons_eV": 2.31, "least_unscreened_plasma_energy_over_polarisations_eV": 1.34, "polarisation_of_plasmon_and_onset": "along c", "lowest_plasmon_eV": 18.36, "interband_onset_eV": null, "reflectance_percent": {"450 nm": 41, "550 nm": 59, "633 nm": 58, "650 nm": 58}, "permittivity_at_633_nm": {"ε1": 0.31, "ε2": 26}, "dip_in_reflectance": {"wavelength_nm": 420, "reflectance_percent": 38}, "interband_ε2": {"0.5 eV": 34, "0.75 eV": 31, "1 eV": 27, "1.25 eV": 32, "1.5 eV": 35, "2 eV": 25, "3 eV": 11, "5 eV": 10}, "colour_CIELAB": {"L*": 80, "a*": -4, "b*": 15, "C*": 16}, "sunlight_absorbed_by_an_opaque_piece_percent": 45, "daylight_through_a_10_nm_film_percent": 22, "width_of_hyperbolic_range_eV": 0.07, "absorption_of_a_small_sphere_in_water_um2_per_um3": {"400 to 700 nm": 15, "700 to 1350 nm": 3.4}, "mean_interband_ε2_from_800_to_2500_nm": 32}, "ground_state": {"method": "r²SCAN", "program": "dft", "energy_above_hull_meV_per_atom": 15, "magnetic_order": "none"}, "notes_on_the_results": {"notes": ["The free electrons' plasma energy is 2.31 eV (1.3 across c and 3.5 along c). The plasmon is given for light polarised along c, where the crystal conducts best. That polarisation's ε₁ first rises through zero at 0.63 eV, but with an ε₂ of 22 that is too damped to count as a plasmon. The lowest zero that is sharp, or has little loss, is the plasmon at 18.36 eV.", "Up to 8 eV, the mean ε₂ of the transitions between bands has local peaks of 35 at 1.5 eV, 17 at 3.4 eV and 9.7 at 6.8 eV. For light polarised along c, the ε₂ of the transitions between bands is already over 1 at 0.3 eV, the lowest energy that is looked at, so no onset is given. A clear window, in which it stays under 1 just above the plasmon, is looked for only where the plasmon lies under 5 eV.", "Between 0.5 and 5 eV, a small sphere of it in water absorbs with its most prominent peak at 2.64 eV, where its cross-section for each volume is 21 μm² per μm³ and ε is 1.2 + 11i. By 5 eV that cross-section has risen further, to 50. The sphere's plasmon needs ε₁ near −3.5 and a small ε₂.", "From 0.34 eV to 0.41 eV the crystal is hyperbolic: ε₁ is negative for one polarisation and positive for another, and in both larger in size than ε₂. The loss matters least at 0.38 eV, where ε is 41 + 36i across c and −50 + 44i along c. Its lower end is set by the positive ε₁, and just beyond it ε is 37 + 38i across c. Its upper end is set by the negative ε₁, and just beyond it ε is −37 + 37i along c."]}, "run_times": {"this_property": ["r²SCAN single point with independent-particle optics (9 atoms, 432 k-points, 133 bands, k·p interpolation between the k-points): 1.9 min on 4 vCPUs (Intel Xeon)."]}}